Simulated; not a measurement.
{"conductor": "PtSi (MnP type)", "space_group": "Pnma (62)", "shape": "a free-standing (001) film with both faces ending in Si that, as cut, lies 0.66 Å above the next layer, of Pt", "atoms_in_the_bare_cut's_repeat": "Pt8Si8", "nominal_thickness_nm_at_r²SCAN's_lattice": 1.19, "series": ["The (001) films of PtSi (MnP type) with both faces ending in Si that, as cut, lies 0.66 Å above the next layer, of Pt", "Conductors' bare films of about 1.15 nm in thickness"], "about": "The ballistic conductance counts the channels that are open along the current, with the atoms at rest. It's the most that this perfect periodic structure could pass, with ideal contacts, and isn't a resistivity: a real line conducts far less once it's longer than a mean free path, and roughness can scatter its surface's states most.", "method": "Plane-wave PAW DFT in VASP, in r²SCAN, PBEsol, RPBE and PBEsol+SOC, at 450 eV, with the datasets Si and Pt, about 15 Å of vacuum and no dipole correction. The structure is r²SCAN's, and in PBEsol and RPBE it's scaled evenly to that method's own bulk volume, without being relaxed again. PBEsol+SOC adds spin–orbit coupling to PBEsol's converged potential, without further self-consistency. The self-consistent run, which gives the work function, has a Gaussian smearing of 0.06 eV, and k-points that span 60 Å or more. In its fixed potential we took the bands and their slopes at 338 k-points in r²SCAN, on a mesh that is 2 times as fine near the Fermi level. Our own script then continued each level linearly across its cell of that mesh, found the chemical potential at 300 K, and averaged the number of open channels over the electrons' energies. The bulk's values are calculated likewise, along the same direction. The nominal thickness is that of a layer that holds the conductor's atoms at the bulk's mean volume for an atom. The excess energy is at 0 K, over as much of the bulk crystal as its atoms make. 1 fΩ m² is 10⁻¹⁵ Ω m², and one quantum is 77.5 µS.", "structure_found_by": "It's a flat cut through the crystal. It keeps r²SCAN's bulk lattice along its plane, in the shortest repeat. PBEsol relaxed all its atoms, both as cut and from a shaken start with no symmetry. The shaken one ended no lower, to within 6 meV, so r²SCAN then relaxed the other. Longer repeats and other packings weren't searched, so it needn't be the lowest form, and a real film might reconstruct or break up. r²SCAN's relaxation has 0.1 eV of smearing, and k-points that span 40 Å or more. With those it also tried a start with parallel moments and one with mixed signs. No moment of 0.1 μB stayed that lowers the cell by 3 meV, so the final runs start with no spin.", "tests": "Our sums gave free electrons' exact conductance within 1% in one, two and three dimensions, but they can miscount at a node or a small gap, usually upwards, unless the mesh there is very fine. Several metals' bulk conductances are within about 1% of those that a second code, our DFT code, gave by another method, and CoSi's and CuAl2's within 3%. A finer mesh moved most tested bulks' by at most about 1%. In seven films, of Cu, Ru, Mo, NiAl, MoP, CoSi and NbAs, a cutoff of 600 eV, 5 Å more vacuum, denser k-points or a finer mesh for the bands moved r²SCAN's conductance by at most 1.1%, its excess energy by 0.4% and its work function by 0.03 eV (0.7%). ", "lab_check": "The conductance hasn't been checked against measurements. The work functions missed our check, on 24 clean faces of ten elements, in films of 1.5 nm or more, against Derry, Kern and Worth's recommended values (as arXiv:1902.07811 quotes them). On average r²SCAN's were 0.28 eV (5.9%) off, PBEsol's 0.20 eV (4.2%) and RPBE's 0.41 eV (8.7%), mostly too low, where our mark was 5%. Their changes between faces were 38 to 43% off, against a mark of 35%, though about 89% had the right sign.", "results": {"r²SCAN": {"ballistic_conductance_along": {"[010]": {"in_quanta_of_2e2_over_h_per_nm_of_width": 7.15, "per_area_of_the_cross_section_per_fOhm_m2": 0.465, "the_bulk's_per_fOhm_m2": 0.429, "over_the_bulk's": 1.08, "quanta_with_the_chemical_potential_shifted_by_eV": {"-0.2": 7.89, "-0.1": 7.52, "+0.1": 6.94, "+0.2": 7.55}, "conductivity_over_the_bulk's_if_all_states_had_one_lifetime": 0.965}, "[100]": {"in_quanta_of_2e2_over_h_per_nm_of_width": 4.17, "per_area_of_the_cross_section_per_fOhm_m2": 0.271, "the_bulk's_per_fOhm_m2": 0.456, "over_the_bulk's": 0.594, "quanta_with_the_chemical_potential_shifted_by_eV": {"-0.2": 4.94, "-0.1": 4.44, "+0.1": 4.22, "+0.2": 5.21}, "conductivity_over_the_bulk's_if_all_states_had_one_lifetime": 0.439}}, "density_of_states_at_the_chemical_potential_per_eV_and_atom_of_the_conductor": 0.214, "the_bulk's_density_of_states": 0.222, "work_function_eV": 4.82, "excess_energy_eV_per_atom": 0.252, "excess_energy_per_nominal_surface_J_m2": 1.59}, "PBEsol": {"lengths_scaled_by": 0.9954, "ballistic_conductance_along": {"[010]": {"in_quanta_of_2e2_over_h_per_nm_of_width": 7.23, "per_area_of_the_cross_section_per_fOhm_m2": 0.472, "the_bulk's_per_fOhm_m2": 0.434, "over_the_bulk's": 1.09, "quanta_with_the_chemical_potential_shifted_by_eV": {"-0.2": 7.97, "-0.1": 7.52, "+0.1": 6.77, "+0.2": 7.83}, "conductivity_over_the_bulk's_if_all_states_had_one_lifetime": 0.978}, "[100]": {"in_quanta_of_2e2_over_h_per_nm_of_width": 4.23, "per_area_of_the_cross_section_per_fOhm_m2": 0.276, "the_bulk's_per_fOhm_m2": 0.45, "over_the_bulk's": 0.614, "quanta_with_the_chemical_potential_shifted_by_eV": {"-0.2": 4.99, "-0.1": 4.48, "+0.1": 4.39, "+0.2": 5.83}, "conductivity_over_the_bulk's_if_all_states_had_one_lifetime": 0.452}}, "density_of_states_at_the_chemical_potential_per_eV_and_atom_of_the_conductor": 0.23, "the_bulk's_density_of_states": 0.233, "work_function_eV": 4.77, "excess_energy_eV_per_atom": 0.27, "excess_energy_per_nominal_surface_J_m2": 1.72}, "RPBE": {"lengths_scaled_by": 1.0107, "ballistic_conductance_along": {"[010]": {"in_quanta_of_2e2_over_h_per_nm_of_width": 7.25, "per_area_of_the_cross_section_per_fOhm_m2": 0.467, "the_bulk's_per_fOhm_m2": 0.425, "over_the_bulk's": 1.1, "quanta_with_the_chemical_potential_shifted_by_eV": {"-0.2": 7.99, "-0.1": 7.54, "+0.1": 7.18, "+0.2": 8.52}, "conductivity_over_the_bulk's_if_all_states_had_one_lifetime": 0.981}, "[100]": {"in_quanta_of_2e2_over_h_per_nm_of_width": 4.21, "per_area_of_the_cross_section_per_fOhm_m2": 0.271, "the_bulk's_per_fOhm_m2": 0.434, "over_the_bulk's": 0.625, "quanta_with_the_chemical_potential_shifted_by_eV": {"-0.2": 5.01, "-0.1": 4.42, "+0.1": 4.67, "+0.2": 6.23}, "conductivity_over_the_bulk's_if_all_states_had_one_lifetime": 0.448}}, "density_of_states_at_the_chemical_potential_per_eV_and_atom_of_the_conductor": 0.251, "the_bulk's_density_of_states": 0.243, "work_function_eV": 4.64, "excess_energy_eV_per_atom": 0.203, "excess_energy_per_nominal_surface_J_m2": 1.26}, "PBEsol+SOC": {"lengths_scaled_by": 0.9954, "ballistic_conductance_along": {"[010]": {"in_quanta_of_2e2_over_h_per_nm_of_width": 7.12, "per_area_of_the_cross_section_per_fOhm_m2": 0.465, "the_bulk's_per_fOhm_m2": 0.407, "over_the_bulk's": 1.14, "quanta_with_the_chemical_potential_shifted_by_eV": {"-0.2": 8.06, "-0.1": 7.45, "+0.1": 6.77, "+0.2": 7.52}, "conductivity_over_the_bulk's_if_all_states_had_one_lifetime": 0.996}, "[100]": {"in_quanta_of_2e2_over_h_per_nm_of_width": 4.23, "per_area_of_the_cross_section_per_fOhm_m2": 0.277, "the_bulk's_per_fOhm_m2": 0.451, "over_the_bulk's": 0.614, "quanta_with_the_chemical_potential_shifted_by_eV": {"-0.2": 4.82, "-0.1": 4.49, "+0.1": 4.52, "+0.2": 5.78}, "conductivity_over_the_bulk's_if_all_states_had_one_lifetime": 0.421}}, "density_of_states_at_the_chemical_potential_per_eV_and_atom_of_the_conductor": 0.243, "the_bulk's_density_of_states": 0.242}}, "agreement_on_the_conductance_per_area": {"[010]": {"range_across_methods_as_percent_of_their_mean": 2, "it_is": "above the bulk's in every method"}, "[100]": {"range_across_methods_as_percent_of_their_mean": 2, "it_is": "below the bulk's in every method"}}, "inside_the_film": {"about": "In r²SCAN. The shares of the conductance along [010] weigh each state by its projections on the atoms' spheres, which favour d orbitals.", "layers": 16, "spacings_of_the_top_layers_in_the_bulk_and_here_A": [[0.663, 0.86], [0.669, 0.414], [0.663, 0.601]], "percent_of_the_conductance_by_layer_from_the_top": [["Si", 6.3], ["Pt", 11.3], ["Pt", 9.3], ["Si", 2.8], ["Si", 2.1], ["Pt", 8.3], ["Pt", 7.5], ["Si", 2.5], ["Si", 2.5], ["Pt", 7.5], ["Pt", 8.3], ["Si", 2.1], ["Si", 2.8], ["Pt", 9.3], ["Pt", 11.3], ["Si", 6.3]]}, "structure_in_r²SCAN": {"repeat_A": [[3.6133, 0.0, 0.0], [0.0, 5.6158, 0.0]], "currents'_directions": {"[010]": [1.0, 0.0, 0.0], "[100]": [0.0, -1.0, 0.0]}, "atoms_A": [["Si", 4.517, -1.065, 7.489], ["Pt", 2.71, -2.796, 8.348], ["Pt", 2.71, -0.056, 8.763], ["Si", 4.517, -3.928, 9.364], ["Si", 2.71, -1.753, 10.49], ["Pt", 4.517, 0.034, 11.142], ["Pt", 4.517, -2.769, 11.787], ["Si", 2.71, -4.589, 12.443], ["Si", 4.517, -1.027, 13.457], ["Pt", 2.71, -2.847, 14.113], ["Pt", 2.71, -0.034, 14.758], ["Si", 4.517, -3.862, 15.41], ["Si", 2.71, -1.688, 16.536], ["Pt", 4.517, 0.056, 17.137], ["Pt", 4.517, -2.819, 17.552], ["Si", 2.71, -4.551, 18.411]]}, "run_times": ["r²SCAN relaxation of a bulk crystal, in VASP, 2 runs (8 atoms): 146 to 396 s each on 16 vCPUs (AMD EPYC).", "r²SCAN bands of a bulk crystal, in VASP (8 atoms): 696 s on 32 vCPUs (AMD EPYC).", "PBEsol relaxation of a bulk crystal, in VASP, 2 runs (8 atoms): 35 to 185 s each on 16 vCPUs (Intel Xeon).", "PBEsol bands of a bulk crystal, in VASP (8 atoms): 383 s on 32 vCPUs (Intel Xeon).", "RPBE relaxation of a bulk crystal, in VASP, 2 runs (8 atoms): 37 to 181 s each on 16 vCPUs (AMD EPYC, Intel Xeon).", "RPBE bands of a bulk crystal, in VASP (8 atoms): 431 s on 32 vCPUs (AMD EPYC).", "PBEsol bands with spin–orbit coupling of a bulk crystal, in VASP (8 atoms): 1,578 s on 32 vCPUs (AMD EPYC).", "PBEsol relaxation of a film, in VASP, 2 runs (16 atoms): 355 to 898 s each on 16 vCPUs (AMD EPYC, Intel Xeon).", "r²SCAN relaxation of a film, in VASP (16 atoms): 1,229 s on 16 vCPUs (AMD EPYC).", "r²SCAN single point of a film, in VASP, 2 runs (16 atoms): 624 to 1,056 s each on 16 vCPUs (AMD EPYC, Intel Xeon).", "r²SCAN bands of a film, in VASP (16 atoms): 4,384 s on 16 vCPUs (Intel Xeon).", "r²SCAN single point of a bulk crystal, in VASP (8 atoms): 205 s on 16 vCPUs (AMD EPYC).", "PBEsol bands of a film, in VASP (16 atoms): 1,057 s on 16 vCPUs (AMD EPYC).", "PBEsol single point of a bulk crystal, in VASP (8 atoms): 107 s on 16 vCPUs (Intel Xeon).", "RPBE bands of a film, in VASP (16 atoms): 837 s on 16 vCPUs (AMD EPYC).", "RPBE single point of a bulk crystal, in VASP (8 atoms): 110 s on 16 vCPUs (AMD EPYC).", "PBEsol bands with spin–orbit coupling of a film, in VASP (16 atoms): 2,722 s on 16 vCPUs (AMD EPYC)."]}